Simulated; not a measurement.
{"formula": "CuAlS2", "space_group": "P-4m2", "property": "self-trapping of a carrier as a small polaron", "of": {"carrier": "electron"}, "method": {"name": "r²SCAN supercell at one k-point, searched from several distortions in PBEsol, with the carrier's self-interaction avoided by taking its energy from an orbital of the distorted, neutral cell and its forces from a run with a twentieth of it, and corrected for the cell's size", "program": "VASP 6.6.1, with our DFT code for the permittivities, and pydefect 0.10.1 for the correction", "known_error": "In 34 cases in oxides and halides, of which only three were free holes, it agreed with measurement on whether a carrier traps itself."}, "notes": ["A starting distortion around a single atom was calculated for Al and Cu, and for no other element.", "The remaining notes are on the crystal's structure and ground state.", "r²SCAN puts Cu's and Ag's filled d levels too high, so such a compound's gap is typically 0.6 to 1.1 eV too narrow, and can close."], "structure": {"cell": {"a": 3.709, "c": 5.326}, "sites": [["Cu", "1a", 0, 0, 0], ["Al", "1c", 0.5, 0.5, 0.5], ["S", "2g", 0, 0.5, 0.2529]], "relaxed_in": "r²SCAN", "starting_structure": "a calculated one from the Open Quantum Materials Database"}, "values": {"trapping_energy_eV": 0.0}, "ground_state": {"method": "r²SCAN", "program": "our DFT code", "energy_above_hull_meV_per_atom": 13, "magnetic_order": "none"}, "notes_on_the_results": {"notes": ["The supercell has 48 atoms, and its images lie 9.9 Å apart. In that cell, at one mean-value k-point, away from Γ, VASP relaxed three starting distortions with PBEsol, in which none bound the electron, and then the likeliest that hadn't stayed localised with r²SCAN. In r²SCAN, at that k-point, the undistorted cell's lowest empty orbital is 41% on Cu, 37% on Al and 22% on S, counting only what lies within spheres about the atoms, which would miss much of it if it is s-like.", "No self-trapped electron was found. Held on a single Al (one with 4 S neighbours), it costs 0.7 eV more than a free one in PBEsol. From the likeliest other starting structure it spread too far to count as localised in both functionals, even when the forces that it exerts on the atoms were artificially increased. So the trapping energy is given as 0. A large polaron, wider than the cell, isn't ruled out.", "The remaining notes are on the crystal's structure and ground state.", "The crystal lies 13 meV per atom above another structure of this formula, a measured one (COD 9009930) in space group I-42d."]}, "run_times": {"this_property": ["Our DFT code, r²SCAN single point (4 atoms, 108 k-points): 5 s on 4 vCPUs (AMD EPYC).", "Our DFT code, r²SCAN DFPT Γ-point phonons, permittivity and Born charges with their ground state (4 atoms, 192 k-points, further k-points of its own for the field's response): 41 s on 4 vCPUs (AMD EPYC).", "pydefect, finite-size charge corrections: 2 s on 4 vCPUs (Intel Xeon)."]}}